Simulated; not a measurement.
{"formula": "Y2O3", "space_group": "R-3c", "property": "lattice thermal conductivity", "of": {"temperature_K": 600}, "method": {"name": "the phonons' Boltzmann equation with three-phonon, four-phonon and isotope scattering, and wave-like tunnelling between branches, on forces from r²SCAN", "program": "The DFT code, phono3py 4.13 and FourPhonon 1.3, with our own scripts for the force constants", "known_error": "In our test of r²SCAN near 300 K on 44 crystals that are bonded in three dimensions, it lay typically 13% above single crystals' measured values and 50% above polycrystals', and one in ten was off by a factor of 2."}, "notes": ["The conductivity is a mean over directions, for the perfect lattice as it is at 0 K, whether or not that survives to this temperature.", "The force constants were fitted to the forces in 96 randomly displaced supercells, with Born charges found by perturbation theory with r²SCAN.", "The strongest bonds set the cubic forces' share, which says little of a loosely held atom.", "The carriers' medians are weighted by the heat that each mode carries, and that of the free path needn't be the product of the other two. These medians follow whichever modes still carry the heat, so more scattering can raise them.", "Branches are counted from the lowest at each wavevector.", "The phonons' mesh has 1,089 wavevectors, and a listed mode's share of the heat is that of all its equivalent wavevectors together. The modes nearest Γ also stand for the longer waves that the mesh misses, so their shares, and those of the lowest frequencies, depend on the mesh.", "Tunnelling between branches is in the conductivity, and is left out of the shares of the heat and of the medians.", "Wavevectors q are in the reciprocal axes of the conventional cell.", "The remaining notes are on the crystal's structure and ground state.", "The gap in r²SCAN is typically 20 to 30% too narrow, by our tests."], "caution": "The crystal's structure or ground state is in some doubt; see the notes after the results.", "values": {"conductivity_W_per_m_K": 6.1, "conductivity_by_axis_W_per_m_K": {"a": 6.3, "b": 6.3, "c": 5.8}, "isotopically_pure_conductivity_W_per_m_K": 6.1, "conductivity_in_100_nm_grains_W_per_m_K": 4.2, "conductivity_by_axis_within_one_100_nm_grain_W_per_m_K": {"a": 4.4, "b": 4.4, "c": 3.9}, "frequency_below_which_heat_is_carried_in_100_nm_grains_cm-1": {"50%": 86, "90%": 214}, "percent_of_heat_by_the_lowest_three_branches_in_100_nm_grains": 69, "lattice_thermal_diffusivity_mm2_per_s": 2.3, "isochoric_heat_capacity_MJ_per_m3_K": 2.69, "heat_carriers": {"median_free_path_nm": 38, "median_speed_km_per_s": 3.4, "median_lifetime_ps": 9.6, "percent_of_heat_capacity_that_carries_half_the_heat": 0.7}, "frequency_below_which_heat_is_carried_cm-1": {"50%": 71, "90%": 191}, "percent_of_heat_by_frequency_cm-1": {"0 to 25": 7, "25 to 50": 26, "50 to 75": 19, "75 to 100": 21, "100 to 125": 8, "125 to 150": 4, "150 to 175": 3, "175 to 200": 4, "200 to 225": 3, "225 to 250": 1, "over 250": 4}, "percent_of_heat_by_branch": {"1": 20, "2": 32, "3": 26, "4": 3, "5": 3, "6": 3, "7 to 30": 13}, "modes_that_carry_the_most_heat": [{"branch": 3, "at": "q = (1/11, 0, 0)", "equivalent_wavevectors": 6, "frequency_cm-1": 44, "speed_km_per_s": 7.2, "lifetime_ps": 26, "percent_of_heat": 5.9}, {"branch": 2, "at": "q = (1/11, 0, 0)", "equivalent_wavevectors": 6, "frequency_cm-1": 22, "speed_km_per_s": 3.6, "lifetime_ps": 72, "percent_of_heat": 4.2}, {"branch": 2, "at": "q = (1/11, 0, 1/3)", "equivalent_wavevectors": 6, "frequency_cm-1": 33, "speed_km_per_s": 3.4, "lifetime_ps": 57, "percent_of_heat": 3.0}, {"branch": 3, "at": "q = (1/11, 0, 1/3)", "equivalent_wavevectors": 6, "frequency_cm-1": 63, "speed_km_per_s": 6.5, "lifetime_ps": 14, "percent_of_heat": 2.6}, {"branch": 3, "at": "q = (0, 0, 1/3)", "equivalent_wavevectors": 2, "frequency_cm-1": 43, "speed_km_per_s": 5.6, "lifetime_ps": 39, "percent_of_heat": 2.6}, {"branch": 1, "at": "q = (0, 1/11, 1/3)", "equivalent_wavevectors": 6, "frequency_cm-1": 33, "speed_km_per_s": 3.4, "lifetime_ps": 48, "percent_of_heat": 2.6}, {"branch": 1, "at": "q = (1/11, 0, 0)", "equivalent_wavevectors": 6, "frequency_cm-1": 22, "speed_km_per_s": 3.5, "lifetime_ps": 42, "percent_of_heat": 2.3}, {"branch": 2, "at": "q = (0, 1/11, 1/3)", "equivalent_wavevectors": 6, "frequency_cm-1": 36, "speed_km_per_s": 3.8, "lifetime_ps": 33, "percent_of_heat": 2.2}], "heat_capacity_weighted_anharmonic_linewidth_percent_of_frequency": 3.6, "cubic_forces_at_classical_thermal_displacements_percent_of_harmonic": 21, "four_phonon_percent_of_heat_carrying_phonons_scattering": 6, "tunnelling_percent_of_conductivity": 8}, "structure": {"cell": {"a": 5.784, "c": 15.079}, "sites": [["Y", "12c", 0, 0, 0.1417], ["O", "18e", 0.2926, 0, 0.25]], "relaxed_in": "r²SCAN", "starting_structure": "a calculated one from the Open Quantum Materials Database"}, "ground_state": {"method": "r²SCAN", "program": "dft", "energy_above_hull_meV_per_atom": 50, "magnetic_order": "none"}, "notes_on_the_results": {"notes": ["The conductivity would be 6% higher without four-phonon scattering, and unchanged in the relaxation-time approximation.", "Our own correction for the longest sound waves, which phono3py's mesh samples poorly, gives 12% of the conductivity.", "The grains' walls are taken to scatter every phonon. The conductivity in grains includes 0.48 W/(m K) of tunnelling, which was calculated again with the walls' scattering added to the modes' widths. The values by axis within one grain include tunnelling.", "Tunnelling isn't calculated again for the mean values without four-phonon scattering and with one isotope of each element, but is held at 0.48 W/(m K).", "By the fitted force constants, the lowest optical mode at Γ is 153 cm⁻¹, moving the atoms mostly along c, with 100% of its kinetic energy on Y; and the lowest mode of the waves that double the cell, at q = (0, 1/2, 1), is 94 cm⁻¹, with 83% of its kinetic energy on Y and 17% on O. A mode can be low because its atoms are heavy, so these shares needn't show which atom is held most loosely.", "A separate calculation of its harmonic spectrum, by frozen waves, found no imaginary mode at its own wavevectors.", "The remaining notes are on the crystal's structure and ground state.", "The crystal lies 50 meV per atom above another structure of this formula, a measured one (COD 1513300) in space group Ia-3."]}, "run_times": {"this_property": ["Drawing of randomly displaced supercells: 2 s on 4 vCPUs (AMD EPYC).", "r²SCAN single point, 88 runs: from 9 s (30 atoms, 6 k-points) to 25 s (40 atoms, 12 k-points) on 4 vCPUs (AMD EPYC), summing to 23 min.", "r²SCAN single point, 12 runs (50 atoms): from 7 s (2×2×2 k-mesh) to 10 s (9 k-points) on 16 vCPUs (AMD EPYC), summing to 99 s.", "r²SCAN DFPT permittivity and Born charges with their ground state (10 atoms, 4×4×4 k-mesh, further k-points of its own for the field's response): 16 s on 4 vCPUs (AMD EPYC).", "phono3py and FourPhonon, phonon Boltzmann transport with three-phonon scattering and randomly sampled four-phonon processes, after a fit of force constants to given forces (10 atoms, 1,089 three-phonon q-points): 3.9 min on 16 vCPUs (AMD EPYC).", "Together these used 3.0 vCPU-hours."]}}